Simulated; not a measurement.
{"material": "Sn(100) on MoO₂(−101) (tugarinovite structure)", "family": "metal films on metallic oxides", "design": {"metal": "Sn(100)", "substrate": "MoO2(-101)"}, "interface": "Sn(100) on MoO₂(−101) (tugarinovite structure)", "metal_structure": "β-tin", "model": "A clean film on a clean face, at 0 K. It is strained to a common cell with at least six of its atoms to a layer, and never to a smaller one or a multiple of that, even where the two lattices match, so it usually meets the face at many different sites. The work of adhesion is the work to part them, or twice the metal's surface energy if that is less. The contact angle follows from it by the Young–Dupré equation.", "method": "r²SCAN+rVV10 with PAW at 450 eV, in the DFT code. The learned potential PET-MAD searched for the face's reconstruction and the film's placing, and DFT relaxed the lowest that it found, with the ceramic's lower half held and the film's outer layers rigid. There is no dipole correction. Each material's crystal and surface energy, and an insulator's band edges, were calculated once beforehand, and aren't among this design's timed runs.", "check_against_measurements": {"summary": "No measurement of wetting was found for these crystals, so the values are unchecked. On insulating oxides and halides, the same method's changes were 0.73 J/m² off, against 0.84 for predicting none.", "properties": {}}, "known_limit": "There is no Hubbard U, and no spin unless the metal is a magnet, so the oxide's metal ions at the cut face may be poorly described.", "work_of_adhesion_J_per_m2": 0.61, "work_to_part_J_per_m2": 0.61, "work_to_part_before_sides_relax_J_per_m2": 0.74, "work_to_part_by_PET_MAD_J_per_m2": 0.11, "given_back_as_sides_relax_J_per_m2": {"film": 0.05, "ceramic": 0.09}, "contact_angle_degrees": 89, "metal_surface_energy_J_per_m2": 0.59, "ceramic_surface_energy_mean_of_both_faces_J_per_m2": 2.04, "first_layer_above_highest_ceramic_atom_angstrom": 2.31, "first_layer_to_nearest_ceramic_atom": {"Sn–O": {"least_angstrom": 2.25, "mean_angstrom": 2.7, "film_atoms": 6, "film_atoms_near_the_least": 2, "near_means_within_angstrom": 0.35}, "Sn–Mo": {"least_angstrom": 3.9, "mean_angstrom": 4.18, "film_atoms": 6, "film_atoms_near_the_least": 4, "near_means_within_angstrom": 0.35}}, "in_the_top_angstrom_of_a_cell_of_the_bare_face": "2 O", "area_angstrom2": 54.1, "film_principal_strains": [0.0277, -0.0522], "angle_as_laid_between_film_shortest_in_plane_bond_and_face_shortest_repeat_degrees": 73.7, "k_mesh": [5, 3, 1], "crystals": ["MoO₂ is indexed in P21/c, with a = 5.522 Å, b = 4.864 Å, c = 5.625 Å, β = 120.2°, as DFT relaxed it. It started from the Materials Project's entry mp-559140, which PET-MAD relaxed first."], "structure_relaxed_by_PET_MAD": {"cell_angstrom": [[-5.561, 0.0, 0.0], [0.0, -9.727, 0.0], [0.0, 0.0, 32.487]], "elements": ["O", "O", "O", "O", "Mo", "Mo", "Mo", "Mo", "O", "O", "O", "O", "O", "O", "O", "O", "Mo", "Mo", "Mo", "Mo", "O", "O", "O", "O", "O", "O", "O", "O", "Mo", "Mo", "Mo", "Mo", "O", "O", "O", "O", "O", "O", "O", "O", "Mo", "Mo", "Mo", "Mo", "O", "O", "O", "O", "Sn", "Sn", "Sn", "Sn", "Sn", "Sn", "Sn", "Sn", "Sn", "Sn", "Sn", "Sn", "Sn", "Sn", "Sn", "Sn", "Sn", "Sn", "Sn", "Sn", "Sn", "Sn", "Sn", "Sn"], "positions_angstrom": [[-1.455, -9.541, 5.5], [-1.455, -4.677, 5.5], [-4.354, -0.804, 5.898], [-4.354, -5.668, 5.898], [-2.845, -4.885, 6.731], [-2.845, -0.021, 6.731], [-0.232, -0.09, 6.943], [-0.232, -4.954, 6.943], [-4.331, -3.832, 7.688], [-4.331, -8.696, 7.688], [-1.591, -3.801, 7.896], [-1.591, -8.664, 7.896], [-2.921, -1.346, 8.111], [-2.921, -6.21, 8.111], [-0.251, -1.479, 8.22], [-0.251, -6.343, 8.22], [-4.225, -2.431, 9.199], [-4.225, -7.294, 9.199], [-1.755, -2.411, 9.308], [-1.755, -7.274, 9.308], [-0.179, -3.384, 10.226], [-0.179, -8.248, 10.226], [-3.039, -3.485, 10.389], [-3.039, -8.349, 10.389], [-4.377, -1.054, 10.517], [-4.377, -5.917, 10.517], [-1.656, -0.967, 10.71], [-1.659, -5.826, 10.701], [-0.109, -4.823, 11.582], [-0.107, -9.693, 11.597], [-3.176, -9.751, 11.713], [-3.177, -4.886, 11.707], [-1.598, -3.873, 12.721], [-1.597, -8.742, 12.73], [-4.462, -3.812, 12.845], [-4.463, -8.677, 12.855], [-0.251, -1.311, 13.114], [-0.262, -6.18, 13.059], [-3.065, -1.429, 13.176], [-3.073, -6.276, 13.192], [-1.565, -2.518, 14.004], [-1.556, -7.358, 13.991], [-4.551, -2.467, 14.106], [-4.588, -7.307, 14.092], [-3.018, -2.922, 15.239], [-3.042, -7.792, 15.312], [-0.318, -2.608, 15.548], [-0.344, -7.398, 15.495], [-3.063, -1.419, 18.14], [-3.043, -4.665, 18.072], [-3.022, -7.96, 17.529], [-0.291, -2.765, 17.903], [-0.258, -6.032, 18.208], [-0.254, -9.256, 18.162], [-0.269, 0.102, 21.08], [-0.268, -3.125, 21.116], [-0.267, -6.386, 21.132], [-3.049, -1.112, 21.068], [-3.048, -4.382, 21.037], [-3.046, -7.63, 21.112], [-3.048, -1.709, 24.054], [-3.048, -4.952, 24.054], [-3.048, -8.194, 24.054], [-0.268, -2.52, 24.054], [-0.268, -5.762, 24.054], [-0.268, -9.005, 24.054], [-0.268, -0.088, 26.987], [-0.268, -3.33, 26.987], [-0.268, -6.573, 26.987], [-3.048, -0.899, 26.987], [-3.048, -4.141, 26.987], [-3.048, -7.384, 26.987]]}, "structure_relaxed_by_DFT": {"cell_angstrom": [[-5.561, 0.0, 0.0], [0.0, -9.727, 0.0], [0.0, 0.0, 32.487]], "elements": ["O", "O", "O", "O", "Mo", "Mo", "Mo", "Mo", "O", "O", "O", "O", "O", "O", "O", "O", "Mo", "Mo", "Mo", "Mo", "O", "O", "O", "O", "O", "O", "O", "O", "Mo", "Mo", "Mo", "Mo", "O", "O", "O", "O", "O", "O", "O", "O", "Mo", "Mo", "Mo", "Mo", "O", "O", "O", "O", "Sn", "Sn", "Sn", "Sn", "Sn", "Sn", "Sn", "Sn", "Sn", "Sn", "Sn", "Sn", "Sn", "Sn", "Sn", "Sn", "Sn", "Sn", "Sn", "Sn", "Sn", "Sn", "Sn", "Sn"], "positions_angstrom": [[-1.455, -9.541, 5.5], [-1.455, -4.677, 5.5], [-4.354, -0.804, 5.898], [-4.354, -5.668, 5.898], [-2.845, -4.885, 6.731], [-2.845, -0.021, 6.731], [-0.232, -0.09, 6.943], [-0.232, -4.954, 6.943], [-4.331, -3.832, 7.688], [-4.331, -8.696, 7.688], [-1.591, -3.801, 7.896], [-1.591, -8.664, 7.896], [-2.921, -1.346, 8.111], [-2.921, -6.21, 8.111], [-0.251, -1.479, 8.22], [-0.251, -6.343, 8.22], [-4.225, -2.431, 9.199], [-4.225, -7.294, 9.199], [-1.755, -2.411, 9.308], [-1.755, -7.274, 9.308], [-0.179, -3.384, 10.226], [-0.179, -8.248, 10.226], [-3.039, -3.485, 10.389], [-3.039, -8.349, 10.389], [-4.377, -1.054, 10.517], [-4.377, -5.917, 10.517], [-1.648, -0.977, 10.723], [-1.651, -5.841, 10.729], [-0.093, -4.83, 11.612], [-0.094, -9.701, 11.607], [-3.18, -9.727, 11.684], [-3.179, -4.865, 11.694], [-1.626, -3.86, 12.725], [-1.622, -8.728, 12.713], [-4.435, -3.77, 12.825], [-4.44, -8.634, 12.813], [-0.225, -1.292, 13.193], [-0.241, -6.157, 13.179], [-3.035, -1.29, 13.227], [-3.047, -6.139, 13.276], [-1.628, -2.468, 13.985], [-1.634, -7.347, 13.976], [-4.415, -2.429, 14.08], [-4.444, -7.305, 14.074], [-2.981, -2.594, 15.402], [-3.005, -7.59, 15.419], [-0.278, -2.624, 15.442], [-0.305, -7.516, 15.39], [-3.044, -1.58, 17.816], [-3.04, -4.77, 17.784], [-3.004, -8.042, 17.626], [-0.277, -2.737, 17.696], [-0.259, -5.979, 17.862], [-0.234, -9.237, 17.731], [-0.255, 0.12, 20.673], [-0.256, -3.15, 20.803], [-0.258, -6.381, 20.782], [-3.036, -1.056, 20.76], [-3.037, -4.332, 20.704], [-3.038, -7.552, 20.785], [-3.038, -1.693, 23.723], [-3.038, -4.936, 23.723], [-3.038, -8.178, 23.723], [-0.258, -2.504, 23.723], [-0.258, -5.746, 23.723], [-0.258, -8.989, 23.723], [-0.258, -0.072, 26.657], [-0.258, -3.314, 26.657], [-0.258, -6.557, 26.657], [-3.038, -0.883, 26.657], [-3.038, -4.125, 26.657], [-3.038, -7.368, 26.657]]}, "run_times": ["search of a film's placings with PET-MAD (72 atoms): 38 s on 16 vCPUs (Intel Xeon).", "r²SCAN+rVV10 relaxation of a slab, 5 runs (24 to 72 atoms): 35 to 529 s each on 16 vCPUs (AMD EPYC, Intel Xeon)."]}